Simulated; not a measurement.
{"what": "The passage of one V atom through monolayer 1H-TaS₂ with O in place of one S of the upper face.", "series": ["Metals through monolayer 1H-TaS₂ with O in place of one S of the upper face (the metal changes)", "V through openings in monolayer 1H-TaS₂ (the opening changes)", "V through sheets with O in place of one chalcogen of the upper face (the sheet changes)"], "method": "Plane-wave PAW DFT in our DFT code, with a smooth cutoff about 540 eV, Gaussian smearing of 0.1 eV, a dipole correction and a search for lower electronic states at each minimum and top. Structures, and every value that names no other method, are from rev-vdW-DF2 on a shifted 2×2 k-mesh, at its own lattice constant. The values of r²SCAN+rVV10, RPBE are single points at those structures, and not their own minima or saddles. RPBE has no dispersion. In our tests r²SCAN+rVV10 made cells of this sheet magnetic with no guest, which is probably false and makes that method's values noisy. Each value under energies includes the change that rev-vdW-DF2 gave on a shifted 4×4 k-mesh. The periodic cell is neutral, with one guest, and the sheet free-standing, with no substrate, metal film or field. Energies are static, with no zero-point or thermal terms, and with collinear spin and no spin–orbit coupling.", "search": "The learned potential PET-MAD-S 1.6 proposed the structures: it dropped the atom on up to ten spots of each face (or of one, where they're alike) and put it at 16 random places in the sheet, all within 2.5 Å of the defect's middle, and relaxed 14 ways through, of which 3 had their minima relaxed in DFT. The minima and tops given here were then relaxed in rev-vdW-DF2, with every atom free and the cell fixed, the tops by a climbing elastic band. The atom was also dropped into the widest channel in rev-vdW-DF2 itself. The path is the lowest over all those hops, which may be joined through copies by symmetry. Hops that looked far lower than the highest weren't climbed. No path was tried on which the atom stays behind in place of one of the sheet's, so a lower route may exist.", "lab_check": "The barriers are unchecked, as we found no measured one for a metal's passage through a known opening. Against related measurements, mostly on supported sheets or bulk crystals, r²SCAN+rVV10 missed two of our marks. Taking a top under the free atom's energy plus 0.3 eV as passable, it gave 4 of 5 reported outcomes (3 of them inferred with DFT's help), but not the only one that was blocked, Au at bilayer silica. For K on graphene it gave a binding 46% (0.46 eV) stronger, and a height just over 7% lower, than those on graphite, against marks of 25% and 7%. It met our marks on 6 bond lengths in graphene's holes (1.2% off on average; 4 are EXAFS fits of N-doped carbon powders) and on adatoms' sites and magnetism (5 of 6 right, but not Co's site).", "known_errors": "The search can miss a lower path or minimum. A second one, with other random starts and twice the effort, moved 5 of 58 random cases' barriers by over 0.1 eV: one down by 0.4 eV (53%), and four up by 8 to 14%. Another learned potential led DFT to a barrier over 0.1 eV lower in 2 of 27 (by 4 to 5%), and to such a deeper minimum in 1 of 28 (by 7% of its binding). Cells about twice as large moved 10 barriers by 0.05 eV on average (1.5% of their mean, but 45% of the smallest), and their binding energies by up to 7%, though the cases that depend most on the k-mesh weren't among them. In 4 cases VASP, on the same structures, differed by up to 0.02 eV in the barrier (at most 8%) and up to 0.13 eV in the binding energy (29% of that one).", "definitions": "A minimum counts if the guest has pulled none of the sheet's atoms from its place and lies within 3.3 Å of the defect's axis, or else only where no other was found. A landing is the lowest such one that an atom dropped from that side relaxed into, which can lie within the sheet, or at which the proposed paths stopped at over 2.1 Å from the middle on that side, if the way from there has the same top. A barrier is the path's top over that landing, so it leaves out the energy to get away again afterwards. The binding energy is the free atom's and the empty sheet's, less that of the deepest minimum that counts, which needn't lie on the path. A height is over the sheet's middle plane, as that lies about the atom. The solid metal is bcc V.", "empty_sheet": {"cell": "Ta16O1S31", "unstrained_lattice_constant_A": 3.325, "faces_are_alike": false, "widest_straight_channel_radius_to_the_nuclei_A": 1.86, "cell_moment_muB": {"rev-vdW-DF2": 0.0, "r²SCAN+rVV10": 0.16, "RPBE": 0.0}, "work_function_of_the_upper_face_eV": 6.12, "about": "This is the lowest form that was found from starts near the plain cut. One whose atoms have hopped to other sites could be lower.", "largest_move_as_the_opening_relaxed_A": 0.2}, "free_atom_moment_muB": {"rev-vdW-DF2": 5.0, "r²SCAN+rVV10": 5.0, "RPBE": 5.0}, "energies": {"barrier_from_above_eV": {"rev-vdW-DF2": 2.71, "r²SCAN+rVV10": 2.95, "RPBE": 2.73}, "barrier_from_below_eV": {"rev-vdW-DF2": 2.5, "r²SCAN+rVV10": 2.69, "RPBE": 2.57}, "binding_energy_eV": {"rev-vdW-DF2": 5.72, "r²SCAN+rVV10": 5.05, "RPBE": 4.87}, "top_over_the_free_atom_eV": {"rev-vdW-DF2": -3.01, "r²SCAN+rVV10": -2.1, "RPBE": -2.14}, "deepest_minimum_over_the_solid_metal_eV": {"rev-vdW-DF2": -0.15}, "top_over_the_solid_metal_eV": {"rev-vdW-DF2": 2.56}, "deepest_minimum_over_an_adatom_on_the_perfect_sheet_eV": {"rev-vdW-DF2": -0.25, "r²SCAN+rVV10": -0.51, "RPBE": -0.24}, "top_over_an_adatom_on_the_perfect_sheet_eV": {"rev-vdW-DF2": 2.46, "r²SCAN+rVV10": 2.44, "RPBE": 2.49}}, "agreement": {"barrier_from_above": "The 3 functionals span 0.24 eV (9% of rev-vdW-DF2's value), and agree on the sign.", "binding_energy": "The 3 functionals span 0.85 eV (15% of rev-vdW-DF2's value), and agree on the sign.", "top_over_the_free_atom": "The 3 functionals span 0.91 eV (30% of rev-vdW-DF2's value), and agree on the sign."}, "rates": {"about": "log₁₀ of the passages a second of an atom at the upper landing, by Arrhenius's law with an assumed, and not calculated, attempt frequency of 10¹³ per second. It leaves out getting away on the far side, and the atom's leaving by easier ways.", "at_100_C": {"rev-vdW-DF2": -23.6, "r²SCAN+rVV10": -26.8, "RPBE": -23.9, "spread_in_decades": 3.2}, "at_400_C": {"rev-vdW-DF2": -7.3, "r²SCAN+rVV10": -9.1, "RPBE": -7.4, "spread_in_decades": 1.8}}, "landing_from_above": {"height_A": 1.95, "nearest_neighbours_A": {"O": [1.84], "S": [2.22, 2.23], "Ta": [2.67, 2.69, 3.01]}, "guest_hirshfeld_moment_muB": 0.4, "guest_bader_charge_e": 1.12, "largest_move_of_a_sheet_atom_A": 0.14, "cell_moment_muB": {"rev-vdW-DF2": 0.6, "r²SCAN+rVV10": 1.5, "RPBE": 1.55}, "work_function_of_the_upper_face_eV": 5.54}, "landing_from_below": {"height_A": -2.08, "nearest_neighbours_A": {"S": [2.17, 2.18, 2.19], "Ta": [2.82, 2.84, 2.85]}, "guest_hirshfeld_moment_muB": 0.11, "guest_bader_charge_e": 1.02, "largest_move_of_a_sheet_atom_A": 0.24, "cell_moment_muB": {"rev-vdW-DF2": 0.1, "r²SCAN+rVV10": 1.82, "RPBE": 1.0}, "work_function_of_the_upper_face_eV": 6.02}, "top_of_the_path": {"height_A": -0.17, "nearest_neighbours_A": {"O": [1.9], "S": [2.26, 2.35, 2.44, 2.61], "Ta": [2.57, 2.58, 2.75, 3.19]}, "guest_hirshfeld_moment_muB": 0.0, "guest_bader_charge_e": 1.16, "sheet_bonds_opened": ["O–Ta from 2.10 to 3.87 Å", "S–Ta from 2.48 to 3.09 Å", "S–Ta from 2.51 to 4.03 Å"], "sheet_bonds_made": ["S–Ta from 4.22 to 2.74 Å"], "largest_move_of_a_sheet_atom_A": 1.67, "cell_moment_muB": {"rev-vdW-DF2": 0.0, "r²SCAN+rVV10": 0.25, "RPBE": 0.0}, "work_function_of_the_upper_face_eV": 5.83, "energy_of_bending_the_sheet_alone_eV": 4.28}, "path": {"about": "From above to below, in rev-vdW-DF2, without the finer mesh. Energies count from the landing from above, and the images' include the smearing's entropy.", "steps": [{"minimum_eV": 0.0, "height_A": 1.95, "nearest_neighbours_A": {"O": [1.84], "S": [2.22, 2.23], "Ta": [2.67, 2.69, 3.01]}}, {"hop": "climbed", "top_eV": 2.74, "images_height_A": [1.95, 2.5, 1.8, 1.13, 0.59, -0.17, -0.88, -1.49, -2.08], "images_eV": [0.0, 0.78, 0.65, 1.33, 1.77, 2.74, 2.51, 1.36, 0.21], "images_cell_moment_muB": [0.6, 1.8, 0.0, 0.0, 0.0, 0.0, 0.0, 0.0, 0.1], "its_dips_relaxed": [{"minimum_eV": 0.0, "height_A": 1.95, "nearest_neighbours_A": {"O": [1.84], "S": [2.22, 2.23], "Ta": [2.67, 2.69, 3.01]}}]}, {"minimum_eV": 0.21, "height_A": -2.08, "nearest_neighbours_A": {"S": [2.17, 2.18, 2.19], "Ta": [2.82, 2.84, 2.85]}}], "crosses_this_far_from_the_axis_A": 1.4, "higher_paths_tops_eV": [2.87, 2.95]}, "structures": {"about": "Cartesian positions in Å, from rev-vdW-DF2, of the guest and of 24 of the sheet's atoms about its way.", "cell": [[13.302, 0.0, 0.0], [-6.651, 11.52, 0.0], [0.0, 0.0, 17.0]], "empty": ["Ta -1.56 0.92 -0.04", "O 0.02 -0.03 0.97", "S 0.00 0.00 -1.77", "Ta -3.33 3.86 0.03", "S -1.64 2.83 1.54", "S -1.69 2.88 -1.56", "Ta -0.03 -1.82 -0.04", "S 1.62 -2.82 1.55", "S 1.64 -2.88 -1.55", "Ta 1.55 0.95 -0.03", "S 3.25 0.01 1.54", "S 3.32 0.02 -1.54", "Ta 0.03 3.80 -0.02", "S 1.65 2.83 1.56", "S 1.69 2.87 -1.58", "S 0.00 5.75 1.53", "Ta 3.33 -1.94 -0.01", "Ta 3.31 3.86 0.02", "Ta -5.01 0.96 0.03", "S -3.26 0.00 1.53", "S -3.33 0.02 -1.54", "Ta -3.29 -1.94 -0.02", "S -1.62 -2.84 1.56", "S -1.64 -2.90 -1.58"], "landing_from_above": ["V -0.01 1.53 1.93", "Ta -1.64 0.92 -0.10", "O 0.00 -0.10 1.05", "S 0.00 0.01 -1.73", "Ta -3.36 3.86 0.01", "S -1.74 2.89 1.62", "S -1.66 2.89 -1.55", "Ta 0.00 -1.88 -0.07", "S 1.63 -2.85 1.53", "S 1.66 -2.89 -1.59", "Ta 1.64 0.91 -0.09", "S 3.24 -0.01 1.57", "S 3.36 0.01 -1.59", "Ta 0.00 3.86 0.03", "S 1.73 2.88 1.63", "S 1.66 2.88 -1.55", "S 0.00 5.75 1.61", "Ta 3.30 -1.90 -0.02", "Ta 3.35 3.86 0.01", "Ta -4.94 0.95 0.03", "S -3.24 -0.01 1.57", "S -3.36 0.00 -1.59", "Ta -3.30 -1.90 -0.02", "S -1.63 -2.85 1.53", "S -1.66 -2.89 -1.58"], "landing_from_below": ["V -0.01 1.97 -2.17", "Ta -1.62 0.89 -0.12", "O 0.00 0.06 0.85", "S 0.01 -0.21 -1.90", "Ta -3.37 3.88 0.06", "S -1.61 2.80 1.49", "S -1.85 2.98 -1.62", "Ta 0.00 -1.85 -0.02", "S 1.63 -2.81 1.58", "S 1.64 -2.93 -1.53", "Ta 1.62 0.87 -0.11", "S 3.25 0.02 1.54", "S 3.36 0.00 -1.61", "Ta 0.01 3.85 -0.05", "S 1.61 2.79 1.50", "S 1.85 2.96 -1.63", "S 0.00 5.75 1.55", "Ta 3.30 -1.90 -0.01", "Ta 3.36 3.88 0.07", "Ta -4.96 0.95 0.02", "S -3.25 0.02 1.53", "S -3.35 0.00 -1.62", "Ta -3.29 -1.90 -0.02", "S -1.63 -2.81 1.58", "S -1.64 -2.93 -1.53"], "top_of_the_path": ["V -0.27 1.36 -0.30", "Ta -2.65 1.15 -1.28", "O 0.42 -0.05 0.76", "S -0.58 -0.07 -2.03", "Ta -3.29 3.91 0.02", "S -1.56 2.55 1.25", "S -1.47 3.19 -1.72", "Ta -0.02 -1.82 -0.22", "S 1.52 -2.81 1.56", "S 1.72 -2.82 -1.54", "Ta 2.05 1.14 0.77", "S 3.55 -0.17 2.03", "S 3.21 0.03 -1.14", "Ta 0.11 4.04 0.19", "S 1.80 3.13 2.02", "S 1.60 2.65 -1.20", "S 0.03 5.87 1.74", "Ta 3.37 -1.98 0.22", "Ta 3.37 3.84 0.21", "Ta -5.19 0.95 -0.08", "S -3.18 0.02 0.89", "S -4.01 -0.42 -2.23", "Ta -3.37 -2.06 -0.35", "S -1.64 -2.72 1.33", "S -1.62 -2.98 -1.77"]}, "run_times": ["relaxation with rev-vdW-DF2 in our DFT code (3 atoms): 9 s on 8 vCPUs (AMD EPYC).", "starting structures, relaxed by the learned potential PET-MAD-S 1.6 (48 atoms): 43 s on 4 vCPUs (AMD EPYC).", "rev-vdW-DF2 relaxations in our DFT code, with searches for lower electronic states, 17 runs (48 to 49 atoms): 152 to 1,559 s each on 16 vCPUs (AMD EPYC, AMD EPYC 9755, Intel Xeon).", "a search for resting places and paths, by the learned potential PET-MAD-S 1.6 (49 atoms): 1,329 s on 8 vCPUs (AMD EPYC).", "rev-vdW-DF2 climbing elastic band in our DFT code, with a search for lower electronic states at its top, 6 runs (49 atoms): 392 to 6,591 s each on 16 vCPUs (AMD EPYC, Intel Xeon).", "single points in our DFT code, with searches for lower electronic states, by rev-vdW-DF2, r²SCAN+rVV10, RPBE, 5 runs (1 to 49 atoms): 98 to 3,270 s each on 16 vCPUs (AMD EPYC, AMD EPYC 9755, Intel Xeon).", "single points in our DFT code, with searches for lower electronic states, by rev-vdW-DF2 (48 atoms): 294 s on 16 vCPUs (Intel Xeon).", "rev-vdW-DF2 relaxation of the solid metal in our DFT code (1 atoms): 19 s on 8 vCPUs (AMD EPYC)."]}